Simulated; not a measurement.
{"material": "amorphous La₂Si₂O₇", "defect": "Cl in place of O", "method": "These results are calculated by density functional theory, in the hybrid HSE06 unless a key names another functional. The film is modelled by 6 periodic cells, with no surface, which were chosen from 8 for a low energy, a wide gap and few dangling bonds. First the learned potential PET-MAD-S 1.6 quenched them from the melt at about 70 K/ps, with springs to keep hot anions from pairing. r²SCAN then aged each by keeping whichever of over 100 local disturbances lowered it, and r²SCAN+rVV10 relaxed it to zero stress. Plain r²SCAN then relaxed its atoms once more. Each site is a random O atom of a cell. The film only relaxes about the defect, and isn't melted or annealed with it, so an impurity that was there during growth may be bonded otherwise. Our plane-wave PAW DFT code relaxed each charge at fixed volume and spin, first in r²SCAN (500 eV) from distorted starts and from the neighbouring charges' structures, and then in HSE06 (450 eV) from the best of those, at Γ. Spin–orbit coupling and zero-point motion are left out. Charged cells have Kumagai and Oba's correction, and vertical levels that of Gake et al., both in our own code, with the film's dielectric constants from perturbation theory in r²SCAN, at Γ in one to three of its cells.", "known_error": "In our tests, mostly on vacancies, H and main-group guests in oxides and nitrides, a site's thermodynamic level in HSE06 moved by 0.05 eV in VASP at the same structures (root mean square), by 0.2 in a cell four times as large, and by 0.2 with 60% more starts, which moved a mean of six sites by 0.1. Most hardly moved, and a few by 1 eV or more. Those starts moved HSE06's vertical levels by 0.4 eV, and formation energies in both HSE06 and r²SCAN by 0.2, apart from two sites in Si₃N₄. Where we compared them, HSE06's gaps of such cells lay from about 1.5 eV under measured ones (SiO₂ and AlN) to about 1 over (Nb₂O₅), so whether a level near an edge is in a real film's gap isn't settled.", "check_against_measurements": "In HSE06, eleven vertical levels in amorphous oxides were 0.9 eV from measured absorption, photoemission and detrapping energies (root mean square), which misses our bar of 0.6, though an absorption also has the attraction that these leave out. The error in a change was 1.2 eV, against 2.1 for predicting none. HSE06's thermodynamic levels in two silicate glasses failed against redox potentials in melts: under 80% of pairs were in order, and changes were worse than predicting none. A melt compensates each charge and these cells don't, and the errors follow the defect's charge, by about 1 eV for each unit.", "definitions": "A level is the Fermi level at which two relaxed charges are equal in energy, whatever barrier lies between them. A vertical level keeps the atoms of its first charge, and has no attraction between electron and hole. Each method's edges are its own highest filled and lowest empty levels of the same cell with nothing added. They can be tail states, and they and the film's own traps can lie on the miscoordinated atoms that a fast quench leaves. U is the level at which a charge gains an electron less that at which it loses one. It is given only at sites where every carrier is on or beside the defect, so its mean needn't be the difference of the mean levels. A carrier counts as spread if under about half of it lies in a sphere of 15 atoms' volume. So small a cell can't hold a shallow, hydrogen-like state. A state with no unpaired electron is spin-restricted. Each method has its own state of each charge, which is the lowest that it found, except that one with a spread carrier has to be 0.7 eV lower to count, and one with a carrier trapped elsewhere 0.5 eV. Charges that weren't tried can be lower, as the film itself can trap further carriers. A bond is any contact within 0.45 Å of the covalent radii's sum that no third atom bridges at over 80°. Formation energies have the Fermi level at the method's own valence edge, and exchange atoms with Cl₂ molecules and O₂ molecules. They leave out what the glass itself gained, where undoing the defect shows a gain. An atom's spin or share is that in its Voronoi cell.", "charges_tried": ["+1", "0", "−1"], "site": "6 of 6", "place_angstrom": [5.59, 0.6, 10.04], "bonds_of_the_O_that_was_there_in_r2scan": "Si at 1.61, La at 2.33, La at 2.41 Å", "the_host_cells_atoms_by_number_of_bonds_in_r2scan": {"La": {"6": 3, "7": 9, "8": 8}, "O": {"2": 5, "3": 45, "4": 20}, "Si": {"4": 20}}, "structure_before_relaxing_made_from_the_r2scan_host": {"lattice_angstrom": [[11.977, -0.311, 0.285], [-0.309, 11.547, -0.32], [0.277, -0.315, 11.584]], "positions_angstrom": {"La1": [6.48, 7.74, 9.42], "La2": [6.66, 2.02, 5.07], "La3": [6.73, 9.96, 1.28], "La4": [5.47, 8.17, 4.59], "La5": [9.79, 0.38, -0.18], "La6": [0.75, 9.2, 0.28], "La7": [9.28, 1.43, 8.03], "La8": [9.36, 7.27, 3.29], "La9": [0.95, -0.21, 9.03], "La10": [10.35, 4.17, 1.32], "La11": [0.18, 10.12, 3.99], "La12": [3.38, 5.8, 7.99], "La13": [4.55, 1.27, 8.06], "La14": [1.19, 6.81, 2.99], "La15": [9.71, 8.81, 7.21], "La16": [10.14, 1.26, 3.69], "La17": [2.3, 3.26, 2.92], "La18": [10.43, 4.46, 5.61], "La19": [10.85, 5.68, 9.47], "La20": [4.13, 1.22, 0.53], "O21": [10.9, 0.72, 9.35], "O22": [4.3, 6.11, 5.93], "O23": [7.11, 6.42, 4.7], "O24": [6.88, 0.84, 7.22], "O25": [5.88, 3.31, 6.88], "O26": [1.76, 9.28, 9.64], "O27": [8.2, 0.31, 10.0], "O28": [4.76, 9.42, 2.6], "O29": [12.27, -0.19, 2.82], "O30": [6.24, 9.87, 10.7], "O31": [9.47, 3.77, 10.65], "O32": [1.03, 2.46, 6.84], "O33": [11.06, 7.54, 11.03], "O34": [10.6, 5.21, 3.43], "O35": [10.61, 9.65, 9.42], "O36": [6.36, 10.16, 8.28], "O37": [7.37, 7.7, 7.06], "O38": [9.0, 10.79, 2.36], "O39": [4.6, 4.47, 3.8], "O40": [3.07, 10.6, 7.9], "O41": [2.05, 1.42, 4.75], "O42": [12.03, 2.73, 4.66], "O43": [4.12, 8.09, 8.87], "O44": [1.0, 4.77, 1.53], "O45": [1.9, 1.77, 1.2], "O46": [6.54, 0.85, 1.4], "O47": [1.96, 8.95, 2.43], "O48": [4.11, 1.54, 3.18], "O49": [1.06, 5.03, 7.97], "O50": [8.48, 10.72, 6.93], "O51": [2.17, 5.01, 4.57], "O52": [11.52, 7.1, 7.72], "O53": [6.55, 3.22, 2.64], "O54": [7.26, 5.24, 10.86], "O55": [7.47, 9.0, 3.43], "O56": [11.27, 1.8, 1.48], "O57": [9.02, 2.71, 5.3], "O58": [3.42, 3.42, 8.47], "O59": [4.2, 3.59, 1.38], "O60": [4.5, 0.99, 5.71], "O61": [8.79, 9.69, -0.13], "O62": [8.8, 2.25, 1.72], "O63": [9.44, 6.7, 5.76], "O64": [9.03, 7.57, 9.39], "O65": [7.43, 3.43, 8.99], "O66": [1.95, 6.67, 11.94], "O67": [12.51, -0.58, 11.76], "O68": [2.17, 8.09, 7.31], "O69": [0.2, 9.83, 6.65], "O70": [2.98, 1.52, 10.12], "O71": [0.68, 7.87, 5.06], "O72": [5.75, 5.52, 8.5], "O73": [10.85, 3.44, 7.93], "O74": [9.69, 9.52, 4.64], "O75": [3.6, 6.93, 3.56], "O76": [2.86, 10.77, 3.8], "O77": [0.92, 2.81, 9.33], "O78": [5.92, 5.64, 1.75], "O79": [5.99, 10.03, 5.71], "O80": [2.6, 4.29, 10.76], "O81": [3.07, 10.71, 0.98], "O82": [12.04, 4.78, 11.23], "O83": [7.89, 5.05, 6.98], "O84": [8.52, 6.01, 1.39], "O85": [11.41, 8.09, 2.69], "O86": [8.15, 0.09, 4.7], "O87": [11.52, 0.4, 5.7], "O88": [6.63, 7.78, 0.38], "O89": [7.19, 2.75, 11.6], "Si90": [0.62, 1.9, 5.38], "Si91": [2.9, 9.1, 8.48], "Si92": [7.22, 2.29, 1.43], "Si93": [6.64, 4.35, 7.83], "Si94": [7.87, 3.77, 10.53], "Si95": [0.68, 8.25, 6.63], "Si96": [6.78, -0.47, 9.98], "Si97": [7.84, 6.48, 6.12], "Si98": [3.25, 9.93, 2.38], "Si99": [8.46, 10.24, 3.81], "Si100": [5.3, 4.27, 2.32], "Si101": [7.05, 6.28, 0.76], "Si102": [0.5, 1.01, 1.19], "Si103": [1.53, 5.15, 11.66], "Si104": [9.93, 8.52, 10.4], "Si105": [0.46, 3.54, 7.94], "Si106": [3.66, 5.65, 4.53], "Si107": [6.85, 10.77, 6.81], "Si108": [3.55, 0.76, 4.46], "Si109": [2.51, 3.01, 9.75], "Cl110": [5.59, 0.6, 10.04]}}, "gap_in_hse06_ev": 5.77, "gap_in_r2scan_ev": 4.46, "levels": [{"charges": "+1/0", "above_valence_edge_in_hse06_ev": 4.96, "below_conduction_edge_in_hse06_ev": 0.81, "above_valence_edge_in_r2scan_ev": 4.04, "notes_on_hse06": ["Here a carrier lies mainly on the film's atoms beyond the defect's first neighbours at charge 0, in a trap that the film has anyway or that the defect made."]}, {"charges": "0/−1", "above_valence_edge_in_hse06_ev": 3.63, "below_conduction_edge_in_hse06_ev": 2.14, "above_valence_edge_in_r2scan_ev": 2.88, "notes_on_hse06": ["Here a carrier lies mainly on the film's atoms beyond the defect's first neighbours at charge 0 and −1, in a trap that the film has anyway or that the defect made."]}, {"charges": "+1/−1", "above_valence_edge_in_hse06_ev": 4.29, "below_conduction_edge_in_hse06_ev": 1.47, "above_valence_edge_in_r2scan_ev": 3.46, "notes_on_hse06": ["Here a carrier lies mainly on the film's atoms beyond the defect's first neighbours at charge −1, in a trap that the film has anyway or that the defect made."]}], "states_in_hse06": [{"charge": "+1", "unpaired_electrons": 0, "lowest_of_the_charges_tried_at_fermi_levels": "below 4.29 eV", "formation_energy_in_hse06_ev": -0.34, "formation_energy_in_r2scan_ev": 0.36, "correction_included_in_hse06_ev": 0.13, "bonds_of_the_added_Cl": "La at 2.82, La at 3.15 Å", "unpaired_electrons_tried_in_either_method": [0], "starts": {"HSE06": 1, "r²SCAN": 11}, "largest_force_ev_per_angstrom": 0.041, "relaxed_positions_of_atoms_that_moved_over_0.15_angstrom": {"La2": [6.49, 2.44, 5.09], "La3": [6.6, 9.83, 1.25], "La4": [5.5, 8.14, 4.79], "La5": [9.69, 0.21, -0.41], "La10": [10.23, 4.22, 1.19], "La14": [1.58, 6.94, 2.93], "La16": [9.94, 1.23, 3.77], "La17": [1.82, 3.24, 3.01], "La18": [10.24, 4.4, 5.61], "La19": [11.06, 5.72, 9.35], "La20": [3.85, 1.52, 0.58], "O24": [6.84, 0.93, 7.01], "O25": [5.84, 3.38, 7.03], "O27": [8.09, 0.69, 9.87], "O28": [4.87, 9.31, 2.82], "O29": [11.98, -0.07, 2.89], "O30": [5.06, 11.85, 9.85], "O31": [9.69, 4.16, 10.44], "O34": [10.28, 5.0, 3.41], "O36": [6.77, 9.93, 10.43], "O38": [8.61, 10.91, 2.45], "O39": [4.96, 4.4, 3.91], "O41": [1.77, 1.13, 4.83], "O42": [11.86, 2.66, 4.82], "O44": [0.78, 4.87, 1.61], "O45": [1.58, 1.79, 1.14], "O46": [6.82, 0.84, 0.66], "O47": [2.16, 9.19, 2.19], "O48": [3.67, 1.74, 3.18], "O50": [8.28, 10.64, 7.14], "O51": [2.35, 4.96, 4.48], "O52": [11.6, 7.17, 7.53], "O53": [5.79, 2.88, 1.94], "O55": [7.47, 8.8, 3.38], "O56": [10.87, 1.73, 1.38], "O57": [8.85, 2.57, 5.48], "O58": [3.24, 3.39, 8.42], "O59": [3.55, 4.14, 1.69], "O60": [4.38, 1.28, 5.67], "O61": [8.89, 9.53, 0.01], "O62": [8.19, 2.27, 2.57], "O65": [7.69, 3.53, 8.92], "O67": [12.34, -0.67, 11.8], "O70": [2.77, 1.46, 10.06], "O71": [0.99, 8.04, 4.97], "O75": [3.87, 6.82, 3.59], "O76": [3.02, 10.85, 3.81], "O77": [0.77, 2.88, 9.35], "O78": [5.95, 5.49, 1.68], "O79": [5.78, 9.92, 6.23], "O80": [2.47, 4.21, 10.82], "O81": [3.89, 10.94, 1.13], "O85": [11.59, 8.06, 2.71], "O86": [7.88, -0.36, 5.03], "O87": [11.23, 0.39, 5.86], "O88": [6.46, 7.74, 0.35], "O89": [8.11, 2.89, 11.76], "Si90": [0.43, 1.78, 5.51], "Si94": [8.12, 3.92, 10.46], "Si95": [0.8, 8.34, 6.55], "Si96": [6.86, -0.03, 10.59], "Si98": [3.51, 10.06, 2.42], "Si99": [8.38, 10.06, 3.81], "Si100": [5.02, 4.32, 2.24], "Si102": [0.19, 1.0, 1.17], "Si106": [3.86, 5.51, 4.55], "Si107": [6.96, 10.96, 6.27], "Si108": [3.39, 0.88, 4.49], "Cl110": [5.33, 3.19, 10.55]}}, {"charge": "0", "unpaired_electrons": 1, "carriers": "some trapped elsewhere in the film", "formation_energy_in_hse06_ev": 4.62, "formation_energy_in_r2scan_ev": 4.41, "bonds_of_the_added_Cl": "La at 2.84, La at 3.08 Å", "atoms_with_most_spin": [{"atom": "La16", "spin": 0.27, "from_the_added_atom_angstrom": 7.2, "bonds": "O at 2.41, O at 2.43, O at 2.45, O at 2.60, O at 2.62, O at 2.63, O at 2.65, O at 2.92 Å"}, {"atom": "La10", "spin": 0.18, "from_the_added_atom_angstrom": 5.9, "bonds": "O at 2.40, O at 2.49, O at 2.50, O at 2.51, O at 2.58, O at 2.60, O at 2.94 Å"}, {"atom": "La18", "spin": 0.15, "from_the_added_atom_angstrom": 7.2, "bonds": "O at 2.33, O at 2.37, O at 2.45, O at 2.47, O at 2.53, O at 2.87 Å"}], "other_minima": [{"uncorrected_energy_over_this_in_hse06_ev": 0.7, "unpaired_electrons": 1}], "unpaired_electrons_tried_in_either_method": [1], "starts": {"HSE06": 3, "r²SCAN": 23}, "largest_force_ev_per_angstrom": 0.032, "relaxed_positions_of_atoms_that_moved_over_0.15_angstrom": {"La2": [6.54, 2.39, 5.09], "La3": [6.79, 9.79, 1.23], "La5": [9.7, 0.24, -0.45], "La7": [9.23, 1.45, 7.88], "La8": [9.53, 7.29, 3.29], "La14": [1.34, 6.84, 2.99], "La16": [9.96, 1.28, 3.77], "La17": [1.8, 3.18, 2.99], "La18": [10.29, 4.39, 5.49], "La19": [11.03, 5.69, 9.38], "La20": [3.77, 1.46, 0.52], "O21": [10.86, 0.62, 9.22], "O24": [6.8, 0.86, 7.04], "O25": [5.89, 3.32, 7.09], "O27": [8.05, 0.67, 9.89], "O29": [12.07, 0.05, 2.89], "O30": [5.02, 11.75, 9.81], "O31": [9.75, 4.03, 10.54], "O32": [1.0, 2.28, 6.96], "O33": [11.24, 7.53, 10.97], "O34": [10.8, 5.42, 3.46], "O36": [6.78, 9.88, 10.43], "O37": [7.49, 7.66, 7.18], "O38": [8.68, 10.86, 2.47], "O39": [4.88, 4.38, 3.89], "O41": [1.81, 1.12, 4.87], "O42": [11.92, 2.66, 4.89], "O44": [0.82, 4.78, 1.53], "O45": [1.52, 1.91, 1.02], "O46": [6.67, 0.75, 0.67], "O47": [2.09, 9.01, 2.37], "O48": [3.64, 1.66, 3.11], "O50": [8.27, 10.61, 7.16], "O51": [2.28, 4.92, 4.49], "O52": [11.58, 7.17, 7.6], "O53": [5.68, 2.88, 1.85], "O54": [7.4, 5.16, 10.93], "O55": [7.45, 8.84, 3.43], "O56": [10.8, 1.69, 1.31], "O57": [8.85, 2.52, 5.57], "O58": [3.23, 3.38, 8.37], "O59": [3.49, 4.16, 1.67], "O60": [4.43, 1.24, 5.61], "O61": [8.95, 9.53, 0.03], "O62": [7.88, 2.01, 2.75], "O65": [7.76, 3.5, 8.98], "O66": [2.06, 6.63, 12.03], "O67": [12.36, -0.68, 11.79], "O70": [2.76, 1.46, 10.01], "O71": [0.87, 8.03, 5.0], "O73": [10.86, 3.44, 7.77], "O75": [3.76, 6.81, 3.58], "O77": [0.76, 2.92, 9.36], "O79": [5.8, 9.84, 6.15], "O81": [3.25, 10.84, 0.99], "O85": [11.53, 8.24, 2.67], "O86": [7.88, -0.33, 5.05], "O87": [11.27, 0.36, 5.85], "O89": [8.14, 2.76, 11.87], "Si90": [0.46, 1.75, 5.55], "Si92": [7.07, 2.2, 1.4], "Si93": [6.75, 4.36, 7.94], "Si94": [8.17, 3.8, 10.55], "Si96": [6.81, -0.08, 10.58], "Si99": [8.39, 10.09, 3.86], "Si100": [4.95, 4.31, 2.22], "Si102": [0.18, 1.03, 1.13], "Si106": [3.79, 5.5, 4.53], "Si107": [6.95, 10.91, 6.27], "Si108": [3.4, 0.84, 4.46], "Cl110": [5.35, 3.09, 10.49]}}, {"charge": "−1", "unpaired_electrons": 0, "carriers": "some trapped elsewhere in the film", "lowest_of_the_charges_tried_at_fermi_levels": "above 4.29 eV", "formation_energy_in_hse06_ev": 8.25, "formation_energy_in_r2scan_ev": 7.29, "correction_included_in_hse06_ev": 0.11, "bonds_of_the_added_Cl": "La at 2.83, La at 3.02 Å", "shortest_new_or_shortened_unbridged_contacts_between_the_films_cations": ["Si96–Si107 at 2.35 Å"], "trapped_pairs": [{"what": "a pair of electrons", "mainly_on": [{"atom": "Si107", "share": 0.22, "from_the_added_atom_angstrom": 5.3, "bonds": "O at 1.59, O at 1.64, O at 1.67, Si at 2.35 Å"}, {"atom": "Si96", "share": 0.21, "from_the_added_atom_angstrom": 4.0, "bonds": "O at 1.62, O at 1.63, O at 1.65, Si at 2.35 Å"}]}], "unpaired_electrons_tried_in_either_method": [0, 2], "starts": {"HSE06": 1, "r²SCAN": 33}, "largest_force_ev_per_angstrom": 0.026, "relaxed_positions_of_atoms_that_moved_over_0.15_angstrom": {"La1": [6.58, 7.51, 9.5], "La3": [6.85, 9.93, 1.19], "La5": [9.63, 0.32, -0.43], "La7": [9.28, 1.3, 7.78], "La14": [1.37, 6.85, 3.0], "La17": [1.94, 3.14, 2.97], "La18": [10.22, 4.41, 5.61], "La19": [11.09, 5.77, 9.42], "La20": [3.91, 1.46, 0.49], "O21": [10.89, 0.66, 9.21], "O23": [7.07, 6.63, 4.72], "O25": [5.9, 3.22, 7.0], "O27": [8.08, 0.42, 9.79], "O28": [4.82, 9.58, 2.53], "O29": [12.19, 0.07, 2.87], "O30": [5.09, 11.77, 9.87], "O31": [9.73, 4.21, 10.49], "O33": [11.23, 7.6, 11.01], "O36": [6.64, 9.7, 10.4], "O37": [7.46, 7.64, 7.23], "O38": [9.13, 10.69, 2.49], "O39": [4.93, 4.4, 3.87], "O41": [1.82, 1.21, 4.84], "O42": [11.9, 2.69, 4.78], "O45": [1.63, 1.91, 1.0], "O46": [7.46, 0.76, 1.19], "O48": [3.79, 1.6, 3.19], "O50": [8.3, 10.55, 7.06], "O51": [2.35, 4.95, 4.42], "O52": [11.6, 7.18, 7.57], "O53": [6.03, 2.78, 2.08], "O56": [10.93, 1.75, 1.32], "O57": [8.91, 2.56, 5.55], "O58": [3.23, 3.43, 8.38], "O59": [3.72, 3.85, 1.6], "O60": [4.38, 1.11, 5.72], "O61": [8.9, 9.6, -0.04], "O62": [8.59, 2.8, 2.53], "O64": [9.14, 7.49, 9.45], "O65": [7.77, 3.55, 8.89], "O66": [2.07, 6.65, 12.05], "O70": [2.79, 1.5, 10.01], "O71": [0.88, 8.03, 4.99], "O75": [3.8, 6.83, 3.49], "O77": [0.78, 2.96, 9.35], "O78": [5.98, 5.4, 1.67], "O79": [5.78, 9.85, 6.11], "O81": [3.07, 10.87, 0.98], "O82": [12.08, 4.93, 11.31], "O83": [7.81, 5.01, 6.78], "O87": [11.28, 0.41, 5.81], "O89": [8.11, 2.79, 11.65], "Si90": [0.45, 1.82, 5.48], "Si92": [7.47, 2.33, 1.46], "Si94": [8.16, 3.9, 10.44], "Si95": [0.78, 8.35, 6.57], "Si96": [6.75, -0.55, 9.76], "Si100": [5.13, 4.17, 2.25], "Si102": [0.28, 1.06, 1.1], "Si106": [3.86, 5.54, 4.46], "Si107": [6.66, 10.7, 7.12], "Si108": [3.4, 0.8, 4.51], "Cl110": [5.36, 3.15, 10.45]}}]}